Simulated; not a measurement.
{"film": "amorphous In–Al oxide (In:Al = 2:1)", "defect": "one added H", "series": "Added H atoms in amorphous In–Al oxide (In:Al = 2:1), from site to site", "method": "Plane-wave PAW DFT in our DFT code, at the one k-point (¼, ¼, ¼) and at the film's own fixed lattice. r²SCAN found the structures, with the middle of a smooth cutoff at 330 eV in the searches and then at 540 eV. HSE06, DD-PBE0 and HISS are single points at those structures, at 510 eV. DD-PBE0 has 1/ε∞ = 0.284 of exact exchange, by the film's calculated ε∞, and HISS is a double range-separated hybrid. An even number of electrons was relaxed without spin, and then tested for a lower magnetic state in r²SCAN, but in the hybrids only at saddles with a narrow gap. \"HSE06, relaxed\" is no single point, but has each structure converged again in HSE06. At each charge DFT relaxed starting structures about the site, and for a full shell that stayed there a learned potential proposed more. The lowest form at the site was taken, which needn't be the lowest in the cell. Where hops were searched, it then settled, step by step, into any lower minimum that it reaches with its electrons kept, either over less than 0.2 eV or, if that minimum is no hop away, by a way no higher than its lowest hop. Values are for the settled form unless they say otherwise. H was searched throughout one sphere, of radius 3.5 Å about an O, so its forms lie at different places. At +1 it's a hydroxyl. At −1 it was searched as H⁻ on metal, and separately as a hydroxyl beside two electrons that metals trap within 4.2 Å of the H, and a level takes the lower of those in each method unless it says otherwise. That second search mostly began by drawing two metals together as the O between them made way, or by making room for a lone pair on any Sn, Sb or Ge. It had no learned potential, hops or settling, so how fast its form arises is unknown, and charge 0 wasn't started from it. A formation energy has the Fermi level at the conduction edge, counts O from ½O₂ and H from ½H₂ at rest, and has Kumagai and Oba's correction for a charge's images. A level (q/q′) is the Fermi level at which those charges tie. Levels are counted from the same method's conduction edge in the perfect cell, with its atoms at rest, so a negative one is in the gap and a positive one in the band. That edge is at Γ, from a 2×2×2 mesh. Electrons that spread over more than a quarter of the atoms are the band's, and give no value. Atoms' shares and charges, lengths and harmonic wavenumbers are r²SCAN's. A free energy adds the ideal gas and three modes for each atom that comes or goes, and no other change in the film's vibrations or edges. To see whether the glass itself had relaxed, each full shell's form was undone, with any missing O put back in the best of up to 25 holes. A form one hop away wasn't, and may include such a gain. It's the end of one of the lowest few hops, and others may end lower. A metal counts as bonded to O and to H within 2.65 and 2.45 Å for In and 2.35 and 2.2 Å for Al. A bond to O is broken or made if it passes that by 0.15 Å on both sides. Coordinates are in Å from the O, the vacant site, the H or the middle of two H.", "film's_making": "The film is modelled by 6 cubic and periodic cells of 150 atoms, with no surface and no hydrogen of their own. They're fully oxidised (In at +3, Al at +3), so no cation dopes them, and they have no carriers. A learned potential cooled each from a melt, at 30 K/ps from 1,900 to 700 K, at no pressure. Its cations began mixed at random, and cells so small can't show whether they would separate. r²SCAN relaxed the cells to zero pressure, though a cube keeps a shear stress, mostly of 1 to 2 GPa, and aged them: it put a vacancy (neutral, and +2) or a proton at each O, or a hydride beside each metal atom, relaxed, undid that and relaxed again, and kept forms that were over 0.04 eV lower with no O–O or metal–metal bond. A wider search can still find lower ones. A sputtered or ALD film isn't made so, and its structure may differ.", "known_errors": "A random sample of defects was repeated, across some tens of amorphous oxides of In or Sn with various other cations. At the same structures, 34 r²SCAN levels differed in VASP by 0.03 eV, and 70 formation energies by 0.05 (root mean squares; 2 and 4% of the gap). From each method's conduction edge, 136 levels lay on average 0.53 eV higher in r²SCAN than in the RPA with G₀W₀'s edge, and 0.38 higher in HSE06 (20 and 14% of G₀W₀'s gap). DD-PBE0's and HISS's differed from the RPA's by 2 and 4% of it (root mean squares), though their gaps are 19 and 23% wider. None of those was a one-electron level, or that of a hydroxyl's own search. At 16 sites in ten oxides with other cations than In, Ga and Zn, about 50% more starts were added to r²SCAN's search for a hydroxyl at −1. Fourteen kept their energy within 0.05 eV. One came out 0.09 eV higher, and one 0.74 lower, which lowers its level by about a third of r²SCAN's gap. The following tests are of the same methods in amorphous In–Ga–Zn oxides. At 34 sites r²SCAN's search was repeated with twice the effort and another seed. Of their 60 forms, 49 kept their energy within 0.05 eV. Seven came out lower, by up to 0.4 eV (about 30% of r²SCAN's gap), and four higher, by up to 0.75. Forms in five compositions were relaxed again in cells eight times as large, in r²SCAN at the lower cutoff and with no new search. Some bare vacancies then gave their electrons to the band, and fell by 0.4 to 1.5 eV (30% of r²SCAN's gap or more), so the small cell can hold forms that a film wouldn't. They were all three neutral ones whose filled level lay within 0.3 eV of the conduction edge, three of 13 from there to 0.7, and seven of nine at +1 within 0.6, but none of 13 deeper forms. With electrons kept at the defect, 39 levels moved by 0.05 eV (root mean square; 4% of that gap), and 81 formation energies by 0.06, but 20 others, in which more than five atoms move over 0.5 Å, by 0.18 (15%). Those tests were made before the hydroxyl was searched at −1. With about twice the starts its energy stayed within 0.05 eV at 17 of 24 sites, fell at six, by up to 0.3 eV (about 25% of r²SCAN's gap), and rose at one, by 0.4. A site then also starts from the whole cell's other minima, which lowered about one in eight, by a median of 0.3 eV and up to 1.2. Others may be missed by as much. In cells eight times as large, 20 forms with two electrons trapped beside one H were relaxed again too. Five of the nine whose filled level lay over r²SCAN's conduction edge or within 0.3 eV of it gave them to the band, but none of 11 deeper ones. With their electrons kept, their levels moved by 0.05 eV (root mean square; 3% of r²SCAN's gap). With the hydroxyl, 13 r²SCAN levels differed in VASP by 0.02 eV (2% of the gap), and 11 lay on average 0.57 eV over the RPA's, HSE06's 0.36 over, DD-PBE0's 0.04 under and HISS's 0.06 over (19, 12, 1 and 2% of G₀W₀'s gap). The correction for images puts its whole charge at the H, which by a model of two point charges lowers its level by about 0.02 eV.", "lab_check": "Nothing that this method gives for defects in this film has been checked against measurements. Against six measured amorphous oxides with Sn or Mg, HSE06's gaps were on average 31% too narrow, and HISS's and DD-PBE0's 12 and 15% off (root mean squares). What follows is of the same method in oxides of In, Ga and Zn alone. We found no measured thermodynamic level or formation energy of this defect in an amorphous film, so those and their trends with composition are unchecked. r²SCAN and HSE06 make H a shallow donor in crystalline ZnO, In₂O₃ and β-Ga₂O₃, as H or muonium is observed to be, while DD-PBE0 and HISS put its (+1/−1) level 0.3 eV under β-Ga₂O₃'s conduction edge. In dense amorphous InGaZnO₄ each method makes the lowest H⁺ stabler than the lowest H⁻ up to the conduction edge, in all eight cells, and in HSE06 no neutral atom was stable at any of 58 sites, as measured carriers and muons imply. A hydroxyl beside two trapped electrons, which was searched after that check, is stabler than the cell's lowest H⁺ at the edge in one of them in DD-PBE0 and HISS, and in none in r²SCAN or HSE06. With no bar set, H⁻'s filled level there (at the 50 or so sites where it stood out from the valence band) was on average 27% shallower in HSE06 than a measured state that grows with H but may be OH's, and 3 to 6% deeper in HISS and DD-PBE0. Five of hydrogen's harmonic wavenumbers in crystalline ZnO and In₂O₃ were 5.3% from measured ones in r²SCAN (root mean square, with the stretches' anharmonicity taken out), which just misses our bar of 5%. HSE06's gap of amorphous InGaZnO₄ is 21% under measured ones, and DD-PBE0's and HISS's are 8 to 9% over.", "cell": {"atoms": "In40 Al20 O90", "side_Å": 12.32, "film's_density_g/cm³": 5.73}, "site": "cell 4, site 121, an O that was chosen at random, apart from its cell's others", "cell's_gap_eV": {"r²SCAN": 1.62, "HSE06": 2.64, "DD-PBE0": 3.66, "HISS": 3.57, "HSE06, relaxed": 2.72}, "calculated_static_permittivity_in_the_correction": 13.7, "charges": [{"charge": "+1", "starting_structures": "59, of which 8 went to another place or bonding", "hydrogen_is": "a hydroxyl", "hydrogen": [{"nearest_O_Å": 0.974, "next_O_Å": 1.96, "between_those_O_Å": 2.78, "nearest_O's_metals": "Al at 1.98 Å (6 O), In at 2.12 Å (5 O)", "Bader_charge_e": 0.6}], "from_the_chosen_site_Å": 3.85, "film's_change": {"furthest_move": "O by 0.74 Å", "move_over_0.5_Å": "5 O and 1 Al", "bonds_broken": "4 In–O", "bonds_made": "3 In–O and 1 Al–O"}, "atoms_within_3.5_Å_xyz": "H 0.00 0.00 0.00; O -0.06 -0.04 0.97; O -0.59 1.11 -1.50; O 2.42 -0.28 0.07; Al 1.62 -0.81 1.68; In -0.88 2.47 0.14; In -2.02 -0.61 1.56; O -2.59 -1.03 -0.33; O 0.59 -1.72 -2.15; In -1.34 -2.25 -1.55; O 1.63 -2.48 0.90; In 1.31 1.08 -2.72; O 2.11 0.99 2.23; In 2.39 -2.08 -1.01; O -2.68 1.75 1.20; Al -1.58 0.79 -2.97", "H's_wavenumbers_cm⁻¹": [3562, 953, 851], "formation_energy_eV": {"r²SCAN": -0.79, "HSE06": -0.73, "DD-PBE0": -0.3, "HISS": -0.38, "HSE06, relaxed": -0.66}, "of_which_the_images'_correction_in_r²SCAN_eV": 0.09}, {"charge": "0", "searched_without": "any start from the hydroxyl beside trapped electrons, which with one electron may be a form too, and the lowest", "starting_structures": "2, of which 2 gave electrons to the conduction band", "no_form": "r²SCAN found none here, and the hybrids weren't tried."}, {"charge": "−1", "searched_as": "H⁻ on metal", "starting_structures": "45, of which 10 went to another place or bonding and 12 gave electrons to the conduction band", "hydrogen_is": "H on metal", "hydrogen": [{"nearest_O_Å": 2.536, "its_metals": "In at 1.88 Å (4 O), In at 2.05 Å (5 O)", "Bader_charge_e": -0.45}], "from_the_chosen_site_Å": 4.33, "film's_change": {"furthest_move": "In by 0.71 Å", "move_over_0.5_Å": "1 In and 4 O", "bonds_broken": "4 In–O", "bonds_made": "3 In–O"}, "atoms_within_3.5_Å_xyz": "H 0.00 0.00 0.00; In 1.07 -0.47 1.47; In 0.71 1.79 -0.71; O 1.56 1.61 1.18; O 0.95 -1.13 -2.07; O -0.41 -2.07 1.83; O -1.96 -1.88 -0.88; In -2.39 -1.24 1.10; O -1.53 0.06 2.54; O -1.10 2.77 -0.22; O 2.65 0.83 -1.46; O 2.87 -1.27 0.58; O 0.27 1.82 -2.71; In 0.07 -2.96 -1.77", "H's_wavenumbers_cm⁻¹": [1284, 1021, 629], "highest_filled_Kohn–Sham_level_with_over_8%_on_H,_where_near_or_over_the_valence_edge_eV": {"r²SCAN": -1.49, "HSE06": -2.38, "DD-PBE0": -3.36, "HISS": -3.22, "HSE06, relaxed": -2.43}, "formation_energy_eV": {"r²SCAN": 1.04, "HSE06": 0.9, "DD-PBE0": 0.45, "HISS": 0.49, "HSE06, relaxed": 0.88}, "of_which_the_images'_correction_in_r²SCAN_eV": 0.05, "to_add_for_a_free_energy_eV": {"for its H, against 0.05 bar of H₂": {"100 °C": 0.3}}}, {"charge": "−1", "searched_as": "a hydroxyl beside two trapped electrons", "starting_structures": "72, of which 28 gave electrons to the conduction band, 19 went to another place or bonding and 5 trapped their charge elsewhere in the film", "hydrogen_is": "a hydroxyl", "hydrogen": [{"nearest_O_Å": 1.003, "next_O_Å": 1.54, "between_those_O_Å": 2.54, "nearest_O's_metals": "Al at 1.80 Å (5 O), In at 2.20 Å (6 O)", "Bader_charge_e": 0.62}], "trapped_electrons": {"of_the_highest_filled_level": "In with 3 O has 24% (and gains 0.70 e), In with 4 O has 14% (and gains 0.40 e)", "closest_of_those_metals": "In–In at 2.79 Å, against 4.55 in the perfect film"}, "from_the_chosen_site_Å": 3.08, "film's_change": {"furthest_move": "In by 1.19 Å", "move_over_0.5_Å": "3 In and 4 O", "bonds_broken": "5 In–O and 2 Al–O", "bonds_made": "3 In–O and 1 Al–O"}, "atoms_within_3.5_Å_xyz": "H 0.00 0.00 0.00; O 0.69 0.17 -0.71; O -1.08 -0.27 1.06; Al 2.18 -0.76 -0.31; O 1.64 -1.40 1.40; In 0.08 2.09 -1.61; In -2.16 -1.61 -0.14; In -1.48 1.78 1.44; O 0.24 2.73 0.59; O -1.58 -0.99 -2.14; In -0.12 -2.10 2.21; O -1.93 2.27 -0.66; O 3.12 0.71 0.42; In 2.02 2.17 1.55; O -0.79 -3.28 0.32", "H's_wavenumbers_cm⁻¹": [2889, 1300, 984], "trapped_electrons'_Kohn–Sham_level_eV": {"r²SCAN": -0.66, "HSE06": -1.25, "DD-PBE0": -2.17, "HISS": -1.82, "HSE06, relaxed": -1.35}, "formation_energy_eV": {"r²SCAN": 0.23, "HSE06": -0.07, "DD-PBE0": -0.5, "HISS": -0.42, "HSE06, relaxed": -0.1}, "of_which_the_images'_correction_in_r²SCAN_eV": 0.06, "relaxed_at_+1,_in_r²SCAN_at_the_lower_cutoff": {"over_the_form_given_at_+1_eV": 0.12, "film's_furthest_atom_from_its_first_place_Å": 1.14}}], "level_(+1/−1)_from_the_conduction_edge_eV": {"r²SCAN": 0.51, "HSE06": 0.33, "DD-PBE0": -0.1, "HISS": -0.02, "HSE06, relaxed": 0.28}, "that_level_with_each_form_at_−1_eV": {"searched as H⁻ on metal": {"r²SCAN": 0.92, "HSE06": 0.82, "DD-PBE0": 0.38, "HISS": 0.43, "HSE06, relaxed": 0.77}, "searched as a hydroxyl beside two trapped electrons": {"r²SCAN": 0.51, "HSE06": 0.33, "DD-PBE0": -0.1, "HISS": -0.02, "HSE06, relaxed": 0.28}}, "stable_charge_at_the_conduction_edge,_before_any_hop": {"r²SCAN": "+1", "HSE06": "+1", "DD-PBE0": "−1", "HISS": "−1", "HSE06, relaxed": "+1"}, "those_methods_agree_on_it": false, "notes": ["At charge +1, it settled outside the places or the bonding that were searched, and the values are for where it went.", "In the first form at −1, it settled outside the places or the bonding that were searched, and the values are for where it went.", "In the first form at −1, the film doesn't go back once the defect is undone, but in r²SCAN stays 0.07 eV over where it began."], "note_on_the_runs": "A run of rough relaxations has up to four, with the time of all and the steps of the longest.", "run_times": ["rough r²SCAN relaxations of a search, in our DFT code, 56 runs (150 to 151 atoms): 70 to 975 s each on 4 vCPUs (AMD EPYC, AMD EPYC 9755, Intel Xeon).", "relaxations with a learned potential, and not DFT, 2 runs (151 atoms): 3 s each on one shared H100.", "r²SCAN relaxation and single point, in our DFT code, 5 runs (150 to 151 atoms): 136 to 215 s each on 8 vCPUs (AMD EPYC, Intel Xeon 6975P-C).", "single points in HSE06, DD-PBE0, HISS, with the search for lower states, in our DFT code, 4 runs (150 to 151 atoms): 36 to 46 s each on one H100.", "HSE06 relaxation and single point, in our DFT code, 4 runs (150 to 151 atoms): 20 to 24 s each on one H100.", "r²SCAN force constants by finite differences, in our DFT code, 3 runs (151 atoms): 135 to 439 s each on 8 vCPUs (AMD EPYC, Intel Xeon 6975P-C).", "the molecule H₂ in each method, in our DFT code (2 atoms): 43 s on one H200.", "single points in r²SCAN, HSE06, DD-PBE0, HISS, with the search for lower states, in our DFT code (150 atoms): 88 s on one H100.", "single points in HSE06, with the search for lower states, in our DFT code (150 atoms): 31 s on one H100."]}